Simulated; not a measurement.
{"material": "amorphous Sr₀.₉Hf₀.₁O₁.₁ on Si", "family": "amorphous insulators on silicon, germanium and other cubic channels", "design": {"channel": "Si", "host": "Sr", "guest": "Hf", "share": 0.1, "nitrogen": 0}, "what": "one periodic stack of amorphous Sr₀.₉Hf₀.₁O₁.₁ and Si(001), with two interfaces", "formula": "Hf5Sr47O73Si88", "method": "A stack is periodic, with two abrupt interfaces on Si(001), and has no native oxide, interlayer, hydrogen or fixed charge. The insulator has just enough extra anions to take the electrons of the faces' cut bonds. The insulator was melted and quenched between the faces by the learned potential PET-MAD, with every mass set to 25 u, under restraints that keep the channel whole, its back bonds free of anions, the anions apart and the film unpolarised. Then r²SCAN relaxed it for up to about eight steps at one k-point, with the channel's inner planes held, and lined up the two sides by the potentials at their atoms. The insulator's edges are medians over 6 cells of the glass alone, which PET-MAD quenched and r²SCAN relaxed. They are from PBE0 with 1/ε∞ of exact exchange, in one snapshot of PET-MAD's zero-point and 300 K vibrations. The channel's edges are HSE06's at r²SCAN's lattice, with the valence edge raised as spin–orbit coupling raises r²SCAN's. The code is our DFT code, but for the channel's lattice and spin–orbit shift and the glass's ε∞, which are VASP's.", "check_against_measurements": {"summary": "This method failed its check, against internal photoemission from one group on 12 channels and photoemission from seven groups on silicon. Between channels, a change in the insulator's conduction edge over the channel's valence edge was 0.68 eV off (root mean square), where 0.5 was allowed and predicting no change gives 0.70. A change of insulator was 0.69 eV off for electrons, against 0.64, and 0.87 for holes, against 0.92. Without silica, both were about twice as far off as predicting no change. Against internal photoemission, the conduction edges of insulators other than silica lay 0.5 eV too low on silicon, on average, and 0.5 eV too high on germanium. Barriers for holes were 0.7 eV too high on average, and Al₂O₃'s and HfO₂'s on silicon 0.9 to 2.3 eV too high. Nine of the alloy channels weren't compared, SiGe among them. The channel's gap, which the barrier for electrons subtracts, is unchecked, as are the density, the permittivity and the bonds.", "properties": {}}, "caveats": ["The potential feels no long-range field, and it sets where the ions near the interface end up, and so the interface's dipole. Melting eight pairs again in r²SCAN moved their mean barriers by up to 0.7 eV, and the standard errors leave that out.", "A stack has a gap if r²SCAN gives it over 0.3 eV at its one k-point. The others are averaged in, and the mean is unsound if they are the majority.", "By our own rule, a cell is partly crystallised if its cations' strongest Bragg peak is over half a perfect crystal's. Glassy ones have 0.15 to 0.4 of it, and some lie between.", "The hybrid's gaps of these glasses can miss those of real films by about 2 eV either way. Silica's is 9.9 eV against a measured 8.9 (Afanas'ev and Stesmans, 2000)."], "this_stack": {"electron_barrier_ev": 1.1, "hole_barrier_ev": 2.131, "r2scan_gap_at_one_k_point_ev": 1.145}, "mean_of_all_stacks": {"electron_barrier_ev": 0.832, "hole_barrier_ev": 2.399, "percent_with_a_gap": 80.0}, "partly_crystallised": false, "strongest_bragg_peak_of_the_cations": 0.182, "mean_atom_of_the_channel_faces": {"bonds_to_insulator_anions": 2.0, "bonds_to_insulator_cations": 0.0, "bonds_along_the_face": 0.0, "share_with_under_four_bonds": 0.0}, "largest_force_left_ev_angstrom": 0.218, "quench_ps": 13.8, "structure_from_learned_potential": {"lattice_angstrom": [[10.88, 0.0, 0.0], [0.0, 10.88, 0.0], [0.0, 0.0, 35.941]], "sites_fractional": [["Si", 0.975, 0.9823, 0.3806], ["Si", 0.2764, 0.2667, 0.3806], ["Si", 0.0304, 0.5168, 0.3785], ["Si", 0.236, 0.7312, 0.3781], ["Si", 0.5234, 0.0163, 0.3834], ["Si", 0.736, 0.2214, 0.3802], ["Si", 0.4825, 0.4752, 0.381], ["Si", 0.7661, 0.7756, 0.376], ["Si", 0.1312, 0.3702, 0.3415], ["Si", 0.3825, 0.1237, 0.3433], ["Si", 0.1251, 0.878, 0.3429], ["Si", 0.3806, 0.6225, 0.3418], ["Si", 0.6261, 0.3687, 0.3429], ["Si", 0.8744, 0.1211, 0.3405], ["Si", 0.6231, 0.8812, 0.3404], ["Si", 0.8787, 0.6249, 0.3415], ["Si", 0.0006, 0.2498, 0.3037], ["Si", 0.2522, 0.0018, 0.3046], ["Si", 0.0022, 0.7521, 0.3032], ["Si", 0.2519, 0.4999, 0.3031], ["Si", 0.5009, 0.2488, 0.3032], ["Si", 0.7494, 0.0007, 0.3019], ["Si", 0.5007, 0.7505, 0.3034], ["Si", 0.7499, 0.4985, 0.3043], ["Si", 0.125, 0.125, 0.2649], ["Si", 0.375, 0.375, 0.2649], ["Si", 0.125, 0.625, 0.2649], ["Si", 0.375, 0.875, 0.2649], ["Si", 0.625, 0.125, 0.2649], ["Si", 0.875, 0.375, 0.2649], ["Si", 0.625, 0.625, 0.2649], ["Si", 0.875, 0.875, 0.2649], ["Si", 0.0, 0.0, 0.227], ["Si", 0.25, 0.25, 0.227], ["Si", 0.0, 0.5, 0.227], ["Si", 0.25, 0.75, 0.227], ["Si", 0.5, 0.0, 0.227], ["Si", 0.75, 0.25, 0.227], ["Si", 0.5, 0.5, 0.227], ["Si", 0.75, 0.75, 0.227], ["Si", 0.125, 0.375, 0.1892], ["Si", 0.375, 0.125, 0.1892], ["Si", 0.125, 0.875, 0.1892], ["Si", 0.375, 0.625, 0.1892], ["Si", 0.625, 0.375, 0.1892], ["Si", 0.875, 0.125, 0.1892], ["Si", 0.625, 0.875, 0.1892], ["Si", 0.875, 0.625, 0.1892], ["Si", 0.0, 0.25, 0.1514], ["Si", 0.25, 0.0, 0.1514], ["Si", 0.0, 0.75, 0.1514], ["Si", 0.25, 0.5, 0.1514], ["Si", 0.5, 0.25, 0.1514], ["Si", 0.75, 0.0, 0.1514], ["Si", 0.5, 0.75, 0.1514], ["Si", 0.75, 0.5, 0.1514], ["Si", 0.125, 0.125, 0.1135], ["Si", 0.375, 0.375, 0.1135], ["Si", 0.125, 0.625, 0.1135], ["Si", 0.375, 0.875, 0.1135], ["Si", 0.625, 0.125, 0.1135], ["Si", 0.875, 0.375, 0.1135], ["Si", 0.625, 0.625, 0.1135], ["Si", 0.875, 0.875, 0.1135], ["Si", 0.9943, 0.004, 0.0746], ["Si", 0.2501, 0.2491, 0.0765], ["Si", 0.9982, 0.5018, 0.0742], ["Si", 0.2458, 0.7544, 0.0739], ["Si", 0.4981, 0.9997, 0.0747], ["Si", 0.7487, 0.2504, 0.0737], ["Si", 0.4984, 0.5018, 0.076], ["Si", 0.7537, 0.7466, 0.075], ["Si", 0.1278, 0.3746, 0.0389], ["Si", 0.3665, 0.1221, 0.0368], ["Si", 0.1136, 0.878, 0.0355], ["Si", 0.3737, 0.6258, 0.0374], ["Si", 0.6195, 0.3774, 0.037], ["Si", 0.8697, 0.1249, 0.0334], ["Si", 0.6269, 0.8732, 0.0383], ["Si", 0.8758, 0.6235, 0.0334], ["Si", 0.0169, 0.2425, 0.9995], ["Si", 0.2147, 0.0251, 0.9979], ["Si", 0.9762, 0.7713, 0.9939], ["Si", 0.2675, 0.4819, 0.0002], ["Si", 0.4735, 0.2674, 0.0011], ["Si", 0.7598, 0.9753, 0.9962], ["Si", 0.5196, 0.7315, 0.001], ["Si", 0.7266, 0.5157, 0.9971], ["O", 0.1325, 0.6244, 0.3884], ["O", 0.0401, 0.4523, 0.5765], ["O", 0.5821, 0.927, 0.8832], ["O", 0.6967, 0.0054, 0.9569], ["O", 0.6007, 0.2338, 0.504], ["Sr", 0.991, 0.7057, 0.8839], ["Sr", 0.5969, 0.195, 0.7781], ["Sr", 0.766, 0.5023, 0.4207], ["O", 0.0144, 0.0372, 0.4203], ["O", 0.4724, 0.9621, 0.4221], ["O", 0.3696, 0.3734, 0.9875], ["O", 0.3529, 0.3962, 0.887], ["Sr", 0.2267, 0.7478, 0.7195], ["Sr", 0.5795, 0.5702, 0.7551], ["O", 0.2909, 0.1347, 0.8848], ["O", 0.9, 0.9613, 0.6841], ["O", 0.4041, 0.5811, 0.6069], ["Sr", 0.2304, 0.2556, 0.6187], ["O", 0.7139, 0.3039, 0.8922], ["O", 0.1031, 0.0826, 0.5886], ["O", 0.2336, 0.2105, 0.4197], ["O", 0.2111, 0.7902, 0.654], ["Sr", 0.9805, 0.2536, 0.8037], ["O", 0.4727, 0.7929, 0.9623], ["Sr", 0.0761, 0.8831, 0.8155], ["O", 0.4373, 0.6948, 0.7065], ["O", 0.3267, 0.3188, 0.5586], ["O", 0.5214, 0.2189, 0.9617], ["Sr", 0.006, 0.1378, 0.7122], ["O", 0.7374, 0.4144, 0.78], ["Sr", 0.2318, 0.9936, 0.4378], ["Sr", 0.7686, 0.3754, 0.7056], ["Sr", 0.2547, 0.7434, 0.9423], ["O", 0.4316, 0.2707, 0.6463], ["Sr", 0.5433, 0.4032, 0.6017], ["O", 0.7535, 0.6905, 0.732], ["O", 0.6499, 0.8539, 0.6253], ["Hf", 0.8707, 0.3575, 0.9156], ["Sr", 0.2562, 0.0971, 0.7658], ["O", 0.1765, 0.0887, 0.4954], ["Sr", 0.4333, 0.7767, 0.6376], ["O", 0.2014, 0.2639, 0.7136], ["Sr", 0.7363, 0.0528, 0.6466], ["Sr", 0.5433, 0.4155, 0.926], ["Sr", 0.3898, 0.9374, 0.8451], ["O", 0.6776, 0.4827, 0.6505], ["Sr", 0.5816, 0.4823, 0.4971], ["O", 0.4806, 0.3682, 0.7261], ["O", 0.6572, 0.1838, 0.6971], ["Sr", 0.0995, 0.0191, 0.9059], ["Sr", 0.3898, 0.5016, 0.6714], ["O", 0.0521, 0.712, 0.4969], ["Sr", 0.1939, 0.5881, 0.4604], ["O", 0.9533, 0.7937, 0.5909], ["Sr", 0.2751, 0.5237, 0.5508], ["Sr", 0.7382, 0.0981, 0.4654], ["O", 0.6358, 0.1148, 0.3953], ["Sr", 0.4712, 0.0214, 0.9377], ["O", 0.2582, 0.9659, 0.9588], ["O", 0.3718, 0.3789, 0.3913], ["O", 0.9666, 0.2148, 0.8941], ["O", 0.7598, 0.4567, 0.9571], ["Hf", 0.4799, 0.2165, 0.696], ["Sr", 0.0502, 0.9251, 0.5333], ["O", 0.9894, 0.4707, 0.4193], ["O", 0.5394, 0.519, 0.4202], ["Sr", 0.7662, 0.0696, 0.8943], ["Sr", 0.1983, 0.3209, 0.9273], ["O", 0.8173, 0.9339, 0.5075], ["Sr", 0.7087, 0.8275, 0.8285], ["O", 0.7963, 0.2697, 0.4187], ["O", 0.397, 0.5976, 0.493], ["O", 0.1968, 0.283, 0.8131], ["O", 0.2198, 0.5283, 0.9604], ["Sr", 0.8401, 0.8957, 0.7467], ["Sr", 0.2858, 0.403, 0.7618], ["O", 0.1501, 0.5455, 0.7321], ["O", 0.1447, 0.3969, 0.4927], ["Sr", 0.7661, 0.6873, 0.6656], ["O", 0.0326, 0.7394, 0.9537], ["Sr", 0.8718, 0.7774, 0.4639], ["O", 0.9815, 0.3223, 0.9633], ["O", 0.4463, 0.4002, 0.8146], ["O", 0.7459, 0.1943, 0.5917], ["O", 0.5314, 0.7139, 0.8046], ["Sr", 0.9177, 0.5721, 0.7614], ["Hf", 0.0735, 0.4141, 0.6952], ["Sr", 0.6588, 0.7614, 0.9234], ["O", 0.2831, 0.7714, 0.419], ["O", 0.7063, 0.727, 0.4141], ["O", 0.0164, 0.0554, 0.776], ["O", 0.4234, 0.1323, 0.8142], ["Hf", 0.7369, 0.2567, 0.5404], ["O", 0.7168, 0.4292, 0.553], ["Sr", 0.7581, 0.8244, 0.5669], ["O", 0.6739, 0.9808, 0.7821], ["Sr", 0.9456, 0.5166, 0.5187], ["Sr", 0.0305, 0.2601, 0.4482], ["O", 0.2011, 0.8153, 0.8779], ["Sr", 0.0835, 0.2429, 0.5426], ["Sr", 0.4957, 0.8698, 0.7523], ["O", 0.9073, 0.4928, 0.8822], ["O", 0.9706, 0.3499, 0.7432], ["O", 0.9546, 0.2874, 0.6682], ["Sr", 0.0532, 0.9307, 0.6334], ["O", 0.9217, 0.7367, 0.8069], ["O", 0.1198, 0.138, 0.9826], ["Sr", 0.4926, 0.7316, 0.4418], ["O", 0.2755, 0.882, 0.7798], ["O", 0.765, 0.5876, 0.4814], ["Hf", 0.3443, 0.2677, 0.8445], ["O", 0.9082, 0.9094, 0.8781], ["Sr", 0.8657, 0.3923, 0.6172], ["Sr", 0.7072, 0.4693, 0.8438], ["Sr", 0.4128, 0.5909, 0.8483], ["O", 0.1892, 0.445, 0.653], ["O", 0.8624, 0.8682, 0.9857], ["O", 0.6222, 0.6259, 0.9856], ["O", 0.8742, 0.8721, 0.3917], ["O", 0.9496, 0.5446, 0.6746], ["O", 0.4301, 0.0719, 0.7254], ["Sr", 0.0903, 0.6208, 0.6238], ["O", 0.8824, 0.2456, 0.5073], ["Sr", 0.3352, 0.2474, 0.496], ["O", 0.5887, 0.5958, 0.8868]]}, "structure_after_r2scan": {"lattice_angstrom": [[10.88, 0.0, 0.0], [0.0, 10.88, 0.0], [0.0, 0.0, 35.941]], "sites_fractional": [["Si", 0.9778, 0.9816, 0.3799], ["Si", 0.2762, 0.269, 0.3799], ["Si", 0.0297, 0.5183, 0.3782], ["Si", 0.2366, 0.7318, 0.3772], ["Si", 0.5245, 0.0165, 0.382], ["Si", 0.7383, 0.2231, 0.3784], ["Si", 0.4835, 0.4761, 0.38], ["Si", 0.7697, 0.7748, 0.377], ["Si", 0.1302, 0.3715, 0.3414], ["Si", 0.3809, 0.1238, 0.343], ["Si", 0.1254, 0.8772, 0.3421], ["Si", 0.3809, 0.6229, 0.3413], ["Si", 0.6271, 0.3707, 0.342], ["Si", 0.8765, 0.1203, 0.3398], ["Si", 0.6256, 0.8785, 0.3407], ["Si", 0.879, 0.6256, 0.3416], ["Si", 0.0012, 0.2503, 0.3033], ["Si", 0.2521, 0.0018, 0.3041], ["Si", 0.002, 0.7515, 0.3029], ["Si", 0.2519, 0.4999, 0.3029], ["Si", 0.501, 0.2486, 0.303], ["Si", 0.7495, 0.0001, 0.3018], ["Si", 0.5015, 0.7507, 0.3032], ["Si", 0.7509, 0.4998, 0.3039], ["Si", 0.125, 0.125, 0.2649], ["Si", 0.375, 0.375, 0.2649], ["Si", 0.125, 0.625, 0.2649], ["Si", 0.375, 0.875, 0.2649], ["Si", 0.625, 0.125, 0.2649], ["Si", 0.875, 0.375, 0.2649], ["Si", 0.625, 0.625, 0.2649], ["Si", 0.875, 0.875, 0.2649], ["Si", 0.0, 0.0, 0.227], ["Si", 0.25, 0.25, 0.227], ["Si", 0.0, 0.5, 0.227], ["Si", 0.25, 0.75, 0.227], ["Si", 0.5, 0.0, 0.227], ["Si", 0.75, 0.25, 0.227], ["Si", 0.5, 0.5, 0.227], ["Si", 0.75, 0.75, 0.227], ["Si", 0.125, 0.375, 0.1892], ["Si", 0.375, 0.125, 0.1892], ["Si", 0.125, 0.875, 0.1892], ["Si", 0.375, 0.625, 0.1892], ["Si", 0.625, 0.375, 0.1892], ["Si", 0.875, 0.125, 0.1892], ["Si", 0.625, 0.875, 0.1892], ["Si", 0.875, 0.625, 0.1892], ["Si", 0.0, 0.25, 0.1514], ["Si", 0.25, 0.0, 0.1514], ["Si", 0.0, 0.75, 0.1514], ["Si", 0.25, 0.5, 0.1514], ["Si", 0.5, 0.25, 0.1514], ["Si", 0.75, 0.0, 0.1514], ["Si", 0.5, 0.75, 0.1514], ["Si", 0.75, 0.5, 0.1514], ["Si", 0.125, 0.125, 0.1135], ["Si", 0.375, 0.375, 0.1135], ["Si", 0.125, 0.625, 0.1135], ["Si", 0.375, 0.875, 0.1135], ["Si", 0.625, 0.125, 0.1135], ["Si", 0.875, 0.375, 0.1135], ["Si", 0.625, 0.625, 0.1135], ["Si", 0.875, 0.875, 0.1135], ["Si", 0.9936, 0.0053, 0.075], ["Si", 0.2493, 0.2504, 0.0766], ["Si", 0.9975, 0.5028, 0.0748], ["Si", 0.2461, 0.7553, 0.0747], ["Si", 0.4983, 0.9996, 0.075], ["Si", 0.7485, 0.2513, 0.0741], ["Si", 0.4996, 0.5014, 0.0764], ["Si", 0.7531, 0.7473, 0.0754], ["Si", 0.1274, 0.3782, 0.0393], ["Si", 0.3685, 0.1235, 0.0375], ["Si", 0.115, 0.8791, 0.0366], ["Si", 0.3767, 0.6296, 0.0389], ["Si", 0.6213, 0.3784, 0.0372], ["Si", 0.8698, 0.1281, 0.0338], ["Si", 0.6271, 0.8734, 0.0388], ["Si", 0.8758, 0.6256, 0.0343], ["Si", 0.0187, 0.2452, 0.0003], ["Si", 0.2156, 0.027, 0.9997], ["Si", 0.9757, 0.775, 0.9959], ["Si", 0.2691, 0.4887, 0.0024], ["Si", 0.4727, 0.271, 0.0018], ["Si", 0.7601, 0.9773, 0.9978], ["Si", 0.5217, 0.7315, 0.0011], ["Si", 0.7287, 0.518, 0.9979], ["O", 0.1331, 0.6252, 0.3883], ["O", 0.0533, 0.4512, 0.5801], ["O", 0.5608, 0.9377, 0.8849], ["O", 0.6932, 0.0087, 0.959], ["O", 0.6128, 0.2298, 0.5016], ["Sr", 0.9835, 0.7051, 0.8892], ["Sr", 0.5784, 0.1965, 0.7791], ["Sr", 0.7644, 0.4958, 0.4223], ["O", 0.0238, 0.039, 0.4185], ["O", 0.4818, 0.9659, 0.4223], ["O", 0.3689, 0.3786, 0.9895], ["O", 0.3544, 0.4105, 0.8891], ["Sr", 0.2021, 0.753, 0.7197], ["Sr", 0.5604, 0.59, 0.7612], ["O", 0.2675, 0.1589, 0.8858], ["O", 0.8815, 0.9754, 0.6834], ["O", 0.3814, 0.6029, 0.6037], ["Sr", 0.1964, 0.2922, 0.6238], ["O", 0.7066, 0.3064, 0.8953], ["O", 0.1159, 0.0891, 0.5871], ["O", 0.234, 0.2156, 0.4196], ["O", 0.2014, 0.811, 0.6542], ["Sr", 0.9741, 0.2905, 0.7991], ["O", 0.4702, 0.7931, 0.9631], ["Sr", 0.0594, 0.9054, 0.813], ["O", 0.4102, 0.6918, 0.7166], ["O", 0.3567, 0.346, 0.5524], ["O", 0.5144, 0.226, 0.9613], ["Sr", 0.9768, 0.1571, 0.7117], ["O", 0.7316, 0.4432, 0.7828], ["Sr", 0.2381, 0.9982, 0.4371], ["Sr", 0.7321, 0.4106, 0.7084], ["Sr", 0.2518, 0.7501, 0.9438], ["O", 0.4104, 0.2844, 0.6468], ["Sr", 0.5185, 0.4056, 0.5985], ["O", 0.7297, 0.6903, 0.728], ["O", 0.6277, 0.8613, 0.6268], ["Hf", 0.8692, 0.3525, 0.9163], ["Sr", 0.2382, 0.124, 0.7664], ["O", 0.1845, 0.0957, 0.4945], ["Sr", 0.4089, 0.8037, 0.6281], ["O", 0.1787, 0.2917, 0.7221], ["Sr", 0.7125, 0.0539, 0.6481], ["Sr", 0.5457, 0.4279, 0.9291], ["Sr", 0.3772, 0.9432, 0.8448], ["O", 0.6518, 0.4959, 0.6494], ["Sr", 0.5829, 0.4796, 0.5024], ["O", 0.4825, 0.3897, 0.7255], ["O", 0.6493, 0.2073, 0.6938], ["Sr", 0.0996, 0.0314, 0.9091], ["Sr", 0.4111, 0.5305, 0.6702], ["O", 0.0569, 0.7063, 0.4991], ["Sr", 0.1935, 0.5909, 0.4587], ["O", 0.9509, 0.8226, 0.5889], ["Sr", 0.2711, 0.5394, 0.5461], ["Sr", 0.7199, 0.0869, 0.4602], ["O", 0.6342, 0.1192, 0.3921], ["Sr", 0.4698, 0.0224, 0.9413], ["O", 0.2567, 0.97, 0.9599], ["O", 0.3729, 0.3799, 0.3904], ["O", 0.9449, 0.1966, 0.8968], ["O", 0.7661, 0.4583, 0.9582], ["Hf", 0.4725, 0.2381, 0.6959], ["Sr", 0.0561, 0.9256, 0.5338], ["O", 0.9887, 0.4714, 0.4189], ["O", 0.5401, 0.5201, 0.4192], ["Sr", 0.7513, 0.0723, 0.8958], ["Sr", 0.2123, 0.3268, 0.9317], ["O", 0.8139, 0.9407, 0.5037], ["Sr", 0.6929, 0.8387, 0.83], ["O", 0.798, 0.2653, 0.4177], ["O", 0.4016, 0.6032, 0.4911], ["O", 0.1922, 0.3149, 0.8131], ["O", 0.2245, 0.5375, 0.9624], ["Sr", 0.8118, 0.8989, 0.7445], ["Sr", 0.2826, 0.4371, 0.7615], ["O", 0.1105, 0.5591, 0.7397], ["O", 0.1481, 0.4018, 0.492], ["Sr", 0.7496, 0.6961, 0.6613], ["O", 0.0319, 0.7399, 0.9559], ["Sr", 0.8709, 0.7694, 0.4666], ["O", 0.9868, 0.3211, 0.9628], ["O", 0.4449, 0.4156, 0.8163], ["O", 0.7458, 0.1265, 0.5834], ["O", 0.5003, 0.7434, 0.8083], ["Sr", 0.8957, 0.5907, 0.7622], ["Hf", 0.0619, 0.4317, 0.6977], ["Sr", 0.6659, 0.7764, 0.9222], ["O", 0.2848, 0.7748, 0.4179], ["O", 0.7126, 0.7238, 0.4154], ["O", 0.0066, 0.0883, 0.7773], ["O", 0.4068, 0.1447, 0.8166], ["Hf", 0.7432, 0.2377, 0.5397], ["O", 0.7169, 0.4019, 0.56], ["Sr", 0.7555, 0.8951, 0.5683], ["O", 0.6512, 0.9887, 0.7816], ["Sr", 0.9496, 0.5082, 0.5202], ["Sr", 0.0281, 0.2585, 0.4483], ["O", 0.1812, 0.8319, 0.8791], ["Sr", 0.0986, 0.2422, 0.5416], ["Sr", 0.4645, 0.8838, 0.7537], ["O", 0.9104, 0.4818, 0.8811], ["O", 0.9291, 0.3605, 0.7356], ["O", 0.0008, 0.2931, 0.6598], ["Sr", 0.0445, 0.9546, 0.6335], ["O", 0.8967, 0.7781, 0.7971], ["O", 0.1211, 0.1397, 0.9847], ["Sr", 0.495, 0.7299, 0.4408], ["O", 0.25, 0.9019, 0.7771], ["O", 0.7678, 0.5746, 0.4838], ["Hf", 0.3342, 0.286, 0.8455], ["O", 0.8479, 0.8713, 0.8838], ["Sr", 0.8656, 0.4059, 0.6192], ["Sr", 0.6951, 0.4636, 0.8467], ["Sr", 0.4069, 0.6027, 0.8528], ["O", 0.1981, 0.4849, 0.6631], ["O", 0.8642, 0.8731, 0.9864], ["O", 0.6229, 0.6254, 0.9853], ["O", 0.8753, 0.8745, 0.3923], ["O", 0.9355, 0.5493, 0.6697], ["O", 0.4251, 0.1028, 0.7291], ["Sr", 0.0966, 0.6348, 0.6242], ["O", 0.8941, 0.2528, 0.5102], ["Sr", 0.3376, 0.262, 0.4913], ["O", 0.5912, 0.6048, 0.8869]]}, "definitions": "The barrier for holes is the channel's valence edge less the insulator's, and that for electrons is the insulator's conduction edge less the channel's. By our own rule, the glass's valence edge passes over one filled level for every 20 anions, which in oxides usually puts it 0.2 to 0.7 eV under the highest, and with nitrogen can put it further. Its conduction edge passes over up to as many empty levels that are spread over fewer than ten atoms.", "run_times": ["r²SCAN and HSE06 on the channel's crystal in our DFT code (8 atoms): 26 s on 16 vCPUs (Intel Xeon).", "melt, quench and vibrations of the glass with PET-MAD, 6 runs (101 atoms): 1,676 to 2,300 s each on 4 vCPUs (AMD EPYC).", "r²SCAN relaxation of the glass in our DFT code, 6 runs (101 atoms): 177 to 841 s each on 16 vCPUs (AMD EPYC, Intel Xeon).", "levels of the glass in our DFT code, once with HSE06 and twice with dielectric-dependent PBE0, 6 runs (101 atoms): 343 to 784 s each on 16 vCPUs (AMD EPYC).", "melt and quench of the insulator on the channel with PET-MAD, 10 runs (213 atoms): 531 to 1,423 s each on 16 vCPUs (AMD EPYC, Intel Xeon).", "r²SCAN relaxation of the stack in our DFT code, 10 runs (213 atoms): 207 to 408 s each on 16 vCPUs (AMD EPYC, Intel Xeon)."]}